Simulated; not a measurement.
{"formula": "C20H24CdCl2N4O10", "space_group": "P-1", "property": "band gap", "method": {"name": "HSE06, without phonons or spin–orbit coupling, but for the values that name the coupling", "program": "dft", "known_error": ""}, "notes": ["Coordinates of k are in the reciprocal axes of the conventional cell."], "values": {"band_gap_eV": 2.74, "gap_type": "indirect", "valence_top_at": "zone-boundary point k = (0, 0, 0.5)", "conduction_bottom_at": "Γ", "least_direct_gap_eV": 2.79, "least_direct_gap_at": "Γ", "band_gap_with_spin_orbit_eV": 2.74}, "structure": {"cell": {"a": 6.998, "b": 9.335, "c": 9.578, "alpha": 79.94, "beta": 82.43, "gamma": 70.52}, "sites": [["N", "2i", 0.044, 0.1962, 0.0895], ["N", "2i", 0.2738, 0.1955, 0.455], ["H", "2i", -0.0122, 0.1688, 0.4648], ["H", "2i", 0.0427, 0.5631, 0.2198], ["H", "2i", 0.145, 0.0504, 0.5974], ["H", "2i", 0.0552, 0.3655, 0.5531], ["H", "2i", 0.1985, 0.0079, 0.4187], ["H", "2i", 0.2803, 0.2773, 0.6436], ["H", "2i", 0.2503, 0.5371, 0.7118], ["H", "2i", 0.3259, 0.1842, 0.9857], ["H", "2i", 0.3368, 0.4205, 0.0672], ["H", "2i", 0.2816, 0.4105, 0.4854], ["H", "2i", 0.4317, 0.663, 0.6237], ["H", "2i", 0.4465, 0.0712, 0.303], ["Cd", "1a", 0, 0, 0], ["C", "2i", 0.0439, 0.4582, 0.1852], ["C", "2i", 0.115, 0.7303, 0.8262], ["C", "2i", 0.1192, 0.5976, 0.7764], ["C", "2i", 0.144, 0.099, 0.4853], ["C", "2i", 0.2017, 0.249, 0.0533], ["C", "2i", 0.2076, 0.3803, 0.0993], ["C", "2i", 0.2206, 0.3204, 0.539], ["C", "2i", 0.281, 0.8023, 0.7902], ["C", "2i", 0.4304, 0.7544, 0.6792], ["C", "2i", 0.4295, 0.1672, 0.3586], ["O", "2i", 0.1054, 0.812, 0.2117], ["O", "2i", 0.2775, 0.9083, 0.8578], ["O", "2i", 0.3348, 0.6517, 0.3776], ["O", "2i", 0.4192, 0.8535, 0.2221], ["O", "2i", 0.4145, 0.6341, 0.1317], ["Cl", "2i", 0.3217, 0.7367, 0.2355]], "relaxed_in": "r²SCAN+rVV10", "starting_structure": "a measured one from the Crystallography Open Database"}, "ground_state": {"method": "r²SCAN+rVV10", "program": "dft", "energy_above_hull_meV_per_atom": 494, "band_gap_eV": 2.05, "magnetic_order": "none"}, "notes_on_the_results": {"notes": ["Spin–orbit coupling doesn't change the gap in r²SCAN on this structure, and so is taken not to change HSE06's.", "The remaining notes are on the crystal's structure and ground state.", "Its volume ends 8% smaller than in the measured structure from which it began. The calculation leaves out thermal and zero-point expansion."]}, "run_times": {"this_property": ["HSE06 single point with band energies (61 atoms, 18 k-points, bands at 6 k-points): 55 s on 32 vCPUs (Intel Xeon).", "r²SCAN single point, 2 runs (61 atoms): 7 s (18 k-points) and 14 s (72 k-points) on 16 vCPUs.", "r²SCAN single point with band energies, 2 runs (61 atoms, 18 k-points): 12 s (bands at 14 k-points) and 28 s (bands at 77 k-points) on 16 vCPUs (Intel Xeon).", "r²SCAN+SOC single point with band energies (61 atoms, 18 k-points, with a search for the band edges over many further k-points): 44 s on 16 vCPUs (Intel Xeon).", "Together these used 57 vCPU-minutes.", "Of these, the runs added for a study of the band edges with spin–orbit coupling (methods run: r²SCAN, r²SCAN+SOC) used 28 vCPU-minutes.", "A calculation may also rest on runs that weren't added for it."]}}